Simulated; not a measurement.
{"formula": "AgGaGeS4", "space_group": "I-4", "property": "point defect", "of": {"defect": "Sb on Ge's site"}, "method": {"name": "r²SCAN supercell at one k-point, searched from several starting structures in PBEsol, corrected for its size, and set against HSE06's band edges", "program": "VASP 6.6.1, with our DFT code for the band edges and the permittivity, and pydefect 0.10.1 for the correction"}, "notes": ["Charges from +1 to −1 were calculated, in a supercell of 56 atoms whose images lie 11.5 Å apart. There, at one mean-value k-point, away from Γ, VASP relaxed ten defect structures with PBEsol, and then, with r²SCAN, the best at each charge that the defect held. A relaxation stops, often at its first step in the second functional, once it is predicted to gain under 4 meV more in the first or 8 meV in the second, and that gain is counted. One that runs out of steps may have up to 50 meV left. The size correction (after Kumagai and Oba) uses a static permittivity of 8.4 to 8.8 by axis.", "The remaining notes are on the crystal's structure and ground state.", "r²SCAN puts Cu's and Ag's filled d levels too high, so such a compound's gap is typically 0.6 to 1.1 eV too narrow, and can close."], "caution": "Some of these results are doubtful; see the notes after them.", "values": {"host_band_gap_eV": 3.07, "stable_charges": [1, 0, -1], "transition_levels": [{"charges": "+1/0", "above_valence_band_eV": 1.41, "below_conduction_band_eV": 1.66}, {"charges": "0/-1", "above_valence_band_eV": 1.66, "below_conduction_band_eV": 1.42}], "formation_energy_with_fermi_level_at_valence_band_top_eV": {"+1": -0.28, "0": 1.13, "-1": 2.78}, "formation_energy_with_fermi_level_in_mid_gap_eV": 1.13, "growth_for_these_energies": {"favours_the_defect": "most", "chemical_potentials_from_elements_at_0_K_eV": {"Sb": -0.76, "Ge": -1.21}, "in_equilibrium_with": ["elemental S", "solid AgGaS₂ from the Materials Project", "solid Sb₂S₃ from the Materials Project"]}, "unpaired_electrons": {"+1": 0, "0": 1, "-1": 0}, "capture_of_a_carrier": {"charge_before": -1, "captures": "hole", "zero_phonon_line_eV": 1.65, "relaxation_energy_eV": 0.47, "mean_phonon_energy_meV": 26, "huang_rhys_factor": 18.5, "classical_barrier_to_nonradiative_capture_eV": 0.73, "emission_peak_if_radiative_eV": 1.18, "emission_width_at_300_K_eV": 0.38}}, "structure": {"cell": {"a": 5.737, "c": 9.675}, "sites": [["Ag", "2a", 0, 0, 0], ["Ga", "2b", 0, 0, 0.5], ["Ge", "2c", 0, 0.5, 0.25], ["S", "8g", 0.2187, 0.2435, 0.3646]], "relaxed_in": "r²SCAN", "starting_structure": "a calculated one from the Alexandria database"}, "ground_state": {"method": "r²SCAN", "program": "our DFT code", "energy_above_hull_meV_per_atom": 0, "magnetic_order": "none"}, "notes_on_the_results": {"notes": ["Aligned by the mean electrostatic potential, HSE06's valence-band top lies 0.52 eV below r²SCAN's, and its conduction-band bottom 0.22 eV above r²SCAN's, whose gap is 2.33 eV with the supercell's settings. Unless it is said below, a deep level stays put while those edges move, so its depth changes by that edge's shift.", "At a charge of +1, it has 4 S at 2.37 Å, where Ge had 4 S at 2.23 Å. At a charge of 0, with one unpaired electron and 74% of the atoms' spin on two S and one Sb, it has 4 S at 2.45 to 2.53 Å, where Ge had 4 S at 2.23 Å. At a charge of −1, it has 4 S at 2.52 to 2.69 Å, where Ge had 4 S at 2.23 Å, and lies 0.5 Å off the site.", "At a charge of −1 the defect can capture a hole from the valence-band top, which frees 1.65 eV. The atoms then move, by 4.5 amu^½ Å in mass-weighted distance, and give 0.47 eV to phonons, so the emission peaks at 1.18 eV. Of that relaxation, 0.09 eV is the correction for the cell's size, mostly for the ions' polarisation beyond it. The motion and its forces are only those within the cell. By the forces that set off that motion, the phonons' mean energy is 26 meV, and so the Huang–Rhys factor is 19. That makes the band 0.26 eV wide at half its height in the cold, and 0.38 eV at 300 K. The two states' parabolas cross 0.73 eV up, which is the classical barrier to capture without light. Any error in HSE06's gap passes into these energies. Stiff modes rule the phonons' mean energy, so the Huang–Rhys factor is a lower bound. In our tests in GaN, this method's emission peaks were 0.15 to 0.9 eV too low.", "With the Fermi level less than 0.28 eV above the valence-band top, or less than 0.29 eV below the conduction-band bottom, its energy is below zero, so it would form until it had pushed the Fermi level back.", "Only the nearest neighbours are listed, so longer bonds may be left out. HSE06 often makes so wide a gap too narrow, by a few tenths of an eV or, in the widest, by over 2 eV, so levels may lie further from one edge or both than is given, and one just inside the true gap may be missed. The edges' error also passes into the formation energies of charged states, and of those with a shallow or localised carrier.", "The remaining notes are on the crystal's structure and ground state.", "Learned potentials relaxed some other structures of this formula and put them higher, and DFT didn't calculate them, so one may still be lower."], "on_the_method": {"known_error": "Twenty donors' levels were 0.15 eV from measured ones on average, but the seven deeper than 0.1 eV were 0.4 off and the worst 1.4; formation energies were 0.5 eV off for Schottky and Frenkel pairs, nearly all in halides, and a like calculation of neutral oxygen vacancies was 0.8 eV off."}}, "run_times": {"this_property": ["Our DFT code, r²SCAN single point (7 atoms, 4×4×4 k-mesh): 5 s on 4 vCPUs (AMD EPYC).", "Our DFT code, HSE06 single point with band energies (7 atoms, 4×4×4 k-mesh, bands at 3 k-points): 47 s on 16 vCPUs (AMD EPYC).", "Our DFT code, r²SCAN single point with band energies (7 atoms, 5×5×5 k-mesh, bands at 4 k-points): 8 s on 4 vCPUs (AMD EPYC).", "Our DFT code, r²SCAN DFPT Γ-point phonons, permittivity and Born charges with their ground state (7 atoms, 5×5×5 k-mesh, further k-points of its own for the field's response): 24 s on 16 vCPUs (AMD EPYC).", "pydefect, finite-size charge corrections, 10 runs: 2 to 3 s each on 4 vCPUs (Intel Xeon), summing to 26 s.", "Its runs, timed or not, include those on the perfect crystal, and any on an element, but not those behind its hull of competing phases."]}}